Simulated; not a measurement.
{"formula": "MoNi14Rh", "space_group": "Amm2", "property": "Bader charges", "method": {"name": "r²SCAN, with Bader's analysis of the density", "program": "our DFT code", "known_error": "In our tests on over 100 crystals, our DFT code's and VASP's mean charges of an element differed by 0.01 e in the median, and by about 0.3 e at most, in perchlorates, where our DFT code's match a calculation with all the electrons."}, "notes": ["Sites are numbered by element in the order of the structure's list, and are given only where an element's atoms differ by 0.05 e or more.", "A Bader charge is not an oxidation state: in a salt it's usually smaller, and in an alloy it also counts how the atoms share the space.", "Our own script averages the atoms' charges, and gives any maximum of the density on a bond between two like atoms of a non-metal or metalloid to those atoms.", "Electrons between the atoms, as in an electride, count as an atom's unless the density has a maximum there.", "The remaining notes are on the crystal's structure and ground state.", "r²SCAN can give a metal moments that are too large, or that the real one lacks, and can choose the wrong order."], "structure": {"cell": {"a": 8.188, "b": 5.005, "c": 8.68}, "sites": [["Mo", "2a", 0, 0, 0], ["Ni", "2b", 0.5, 0, 0.1657], ["Ni", "2b", 0.5, 0, 0.6659], ["Ni", "4c", 0.2528, 0, 0.8319], ["Ni", "4c", 0.2541, 0, 0.331], ["Ni", "4d", 0, 0.2485, 0.7487], ["Ni", "4e", 0.5, 0.2492, 0.9157], ["Ni", "8f", 0.2563, 0.2482, 0.0835], ["Rh", "2a", 0, 0, 0.5]], "relaxed_in": "r²SCAN", "starting_structure": "a calculated one from the Alexandria database"}, "values": {"mean_charges_e": {"Mo": 0.77, "Ni": -0.02, "Rh": -0.47}, "charges_of_unlike_sites_e": {"Ni1": -0.04, "Ni2": -0.03, "Ni3": -0.04, "Ni4": 0.11, "Ni5": -0.1, "Ni6": -0.01, "Ni7": -0.04}, "mean_basin_volumes_Å3": {"Mo": 12.5, "Ni": 10.8, "Rh": 14.2}}, "ground_state": {"method": "r²SCAN", "program": "our DFT code", "energy_above_hull_meV_per_atom": 78, "magnetic_order": "ferromagnetic"}, "run_times": {"this_property": ["Our DFT code, r²SCAN single point with Bader charges (16 atoms, 1,296 k-points, spin-polarised): 12 min on 16 vCPUs (Intel Xeon)."]}}